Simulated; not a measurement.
{"formula": "Hg3Ga2I2", "space_group": "P2/m", "property": "electric field gradients and quadrupole couplings", "method": {"name": "r²SCAN+rVV10", "program": "dft", "known_error": "These runs use's own PAW data, which differ from the ground state's."}, "notes": ["The gradients are for atoms at rest. Vzz is the tensor's principal value of largest size. A coupling is the size of eQVzz/h, for the isotope's tabulated quadrupole moment Q (Stone, IAEA, INDC(NDS)-0833, 2021). A site's number counts its element's sites in the structure's order.", "Spin–orbit coupling is left out, which can move the gradients at and beside Hg and I. In our tests it moved some heavy elements' by next to nothing, and Bi's in Bi₂Se₃ by over half."], "caution": "Some of these results are doubtful; see the notes after them.", "structure": {"cell": {"a": 5.196, "b": 3.988, "c": 10.892, "beta": 101}, "sites": [["Hg", "1a", 0, 0, 0], ["Hg", "2m", 0.245, 0, 0.4363], ["Ga", "2m", -0.1025, 0, 0.2256], ["I", "2n", 0.4935, 0.5, 0.7909]], "relaxed_in": "r²SCAN+rVV10", "starting_structure": "a calculated one from the Alexandria database"}, "values": {"sites": {"Hg1": {"Vzz_1e21_V_per_m2": -62.7, "asymmetry": 0.04, "Vzz_axis": "towards a neighbouring Ga", "isotope": "201Hg", "quadrupole_coupling_size_MHz": 587, "highest_NQR_line_MHz": 293}, "Hg2": {"Vzz_1e21_V_per_m2": -53.4, "asymmetry": 0.35, "Vzz_axis": "towards a neighbouring Hg", "isotope": "201Hg", "quadrupole_coupling_size_MHz": 500, "highest_NQR_line_MHz": 255}, "Ga": {"Vzz_1e21_V_per_m2": -12.6, "asymmetry": 0.36, "isotope": "69Ga", "quadrupole_coupling_size_MHz": 52.0, "highest_NQR_line_MHz": 26.6}, "I": {"Vzz_1e21_V_per_m2": -27.5, "asymmetry": 0.19, "isotope": "127I", "quadrupole_coupling_size_MHz": 458, "highest_NQR_line_MHz": 136}}}, "ground_state": {"method": "r²SCAN+rVV10", "program": "dft", "energy_above_hull_meV_per_atom": 115, "magnetic_order": "none"}, "notes_on_the_results": {"notes": ["At Ga and I, a coarser mesh of k-points may change the gradient by up to a quarter, or by 0.04 × 10²¹ V/m² where it is small.", "We haven't compared a gradient at Hg1 and Hg2 with measurement, so the known error doesn't cover it.", "The remaining notes are on the crystal's structure and ground state.", "The crystal's relaxation moved far from the starting structure."]}, "run_times": {"this_property": ["r²SCAN+rVV10 single point with electric field gradients (7 atoms, 1,872 k-points): 80 s on 16 vCPUs (Intel Xeon).", "r²SCAN+rVV10 single point with electric field gradients on a coarser k-mesh as a check (7 atoms, 864 k-points): 2.7 min on 4 vCPUs (Intel Xeon).", "Together these used 32 vCPU-minutes."]}}